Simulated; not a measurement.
{"formula": "Fe3(SO4)4·14H2O", "space_group": "P-1", "property": "band gap", "method": {"name": "HSE06, without phonons or spin–orbit coupling", "program": "dft", "known_error": "In our tests on 44 magnetic insulators of 3d metals, HSE06 missed the measured gap, mostly an edge of absorption, by 0.7 eV on average, and was usually too wide."}, "notes": ["HSE06's band edges were sought on its k-mesh, at points where the ground state's bands lie at or near their edges, and where its own levels pointed to a narrower gap. So a place that symmetry doesn't fix is usually taken from those bands, and is only rough.", "HSE06 can hold up moments and open a false gap in a compound that is really a metal, as many with one d electron or a mixed valence are.", "Coordinates of k are in the reciprocal axes of the conventional cell.", "The remaining notes are on the crystal's structure and ground state.", "r²SCAN+U+rVV10 can choose the wrong magnetic order, or give one to a crystal that really has none."], "caution": "The crystal's structure or ground state is in some doubt; see the notes after the results.", "structure": {"cell": {"a": 6.376, "b": 6.274, "c": 14.911, "alpha": 86.6, "beta": 91.9, "gamma": 79.69}, "sites": [["Fe", "1a", 0, 0, 0], ["Fe", "2i", 0.3974, 0.3501, 0.3175], ["H", "2i", 0.0033, 0.7489, 0.1643], ["H", "2i", 0.022, 0.3836, 0.2363], ["H", "2i", 0.0881, 0.141, 0.2773], ["H", "2i", 0.1656, 0.2567, 0.1165], ["H", "2i", 0.1959, 0.3422, 0.0158], ["H", "2i", 0.2306, 0.8123, 0.1473], ["H", "2i", 0.1902, 0.3124, 0.4763], ["H", "2i", 0.2479, 0.4996, 0.6213], ["H", "2i", 0.2848, 0.0822, 0.4435], ["H", "2i", 0.2966, 0.9904, 0.6766], ["H", "2i", 0.3047, 0.6825, 0.5521], ["H", "2i", 0.3454, 0.7301, 0.9463], ["H", "2i", 0.3927, 0.9644, 0.9185], ["H", "2i", 0.4773, 0.0468, 0.7413], ["S", "2i", 0.0921, 0.7732, 0.3853], ["S", "2i", 0.3719, 0.3986, 0.8368], ["O", "2i", 0.0251, 0.0305, 0.6658], ["O", "2i", 0.0551, 0.3606, 0.5782], ["O", "2i", 0.0857, 0.8209, 0.1222], ["O", "2i", 0.1123, 0.2619, 0.0546], ["O", "2i", 0.1464, 0.2619, 0.2465], ["O", "2i", 0.1742, 0.4107, 0.7806], ["O", "2i", 0.2277, 0.8345, 0.4581], ["O", "2i", 0.2337, 0.6466, 0.3208], ["O", "2i", 0.2934, 0.2385, 0.4358], ["O", "2i", 0.3123, 0.8838, 0.9578], ["O", "2i", 0.3323, 0.4504, 0.9294], ["O", "2i", 0.3462, 0.6011, 0.6109], ["O", "2i", 0.4529, 0.9652, 0.6881], ["O", "2i", 0.4958, 0.5634, 0.7987], ["O", "2i", 0.5006, 0.1772, 0.8332]], "relaxed_in": "r²SCAN+U+rVV10 (U = 2.5 eV on Fe)", "starting_structure": "a measured one from the Crystallography Open Database"}, "values": {"band_gap_eV": 0.35, "gap_type": "direct", "valence_top_at": "near k = (0.23, −0.36, 0.02)", "conduction_bottom_at": "near k = (0.23, −0.36, 0.02)", "least_direct_gap_eV": 0.35, "sizes_of_the_largest_moments_within_atomic_spheres_μB": {"Fe": 4.09}}, "ground_state": {"method": "r²SCAN+U+rVV10", "program": "dft", "energy_above_hull_meV_per_atom": 2, "band_gap_eV": 0.11, "magnetic_order": "ferromagnetic", "kind_of_order_is_decided_in_this_method": false}, "notes_on_the_results": {"notes": ["Both edges belong to the minority spin.", "The valence bands are as high at the zone-boundary point k = (0, 0.5, 0), to within 0.01 eV.", "The conduction bands are as low at a point near k = (0.31, −0.27, 0.1), to within 0.01 eV.", "The remaining notes are on the crystal's structure and ground state.", "The magnetic order is undecided, since the lowest states are too close to rank with confidence."]}, "run_times": {"this_property": ["HSE06 single point with band energies, 3 runs (65 atoms, 16 k-points, spin-polarised): from 3.5 min to 5.1 min (both of those: bands at 5 k-points) on 32 vCPUs (Intel Xeon), summing to 12 min.", "PBEsol+U single point, 2 runs (65 atoms, 9 k-points, spin-polarised): 10 to 11 s each on 16 vCPUs (AMD EPYC).", "PBEsol+U search for the lowest filling of the orbitals (65 atoms, 9 k-points, spin-polarised, light settings): 74 s on 16 vCPUs (Intel Xeon).", "Together these used 6.9 vCPU-hours."]}}